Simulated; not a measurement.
{"material": "amorphous Si₇₈Mg₂₂ oxide", "nominal_atomic_percent": {"Mg": 7.91, "O": 64.03, "Si": 28.06}, "how_its_cells_were_made": "The learned potential PET-MAD-S 1.6 cooled 6 melts of about 100 atoms (starting temperature 3800 to 4300 K) at 83 to 95 K/ps, with its pressure corrected to DFT's, to 45% of their starting temperature, and then to 300 K in a few ps. VASP, in r²SCAN+rVV10 without spin, then relaxed each glass's atoms and volume at 0 K. Springs kept the hot anions from pairing. So fast a quench leaves more disorder than a real glass has, and the composition may really crystallise or unmix.", "cell": "Number 4 of 6. One cell's values scatter about the glass's.", "atoms_in_the_cell": {"Mg": 8, "O": 64, "Si": 28}, "structure": {"method": "A learned potential's quench, last relaxed in r²SCAN+rVV10 by our DFT code.", "cubic_cell_side_angstrom": 11.35, "positions_angstrom": {"Mg": [[2.18, 5.16, 6.19], [6.68, 6.54, 10.85], [3.55, 8.47, 10.41], [7.54, 6.98, 7.97], [4.96, 5.95, 5.79], [5.81, 7.29, 2.37], [0.51, 7.4, 1.01], [8.68, 9.32, 6.91]], "O": [[7.83, 11.19, 2.61], [11.21, 7.86, 5.39], [7.19, 8.04, 9.69], [4.25, 2.09, 3.63], [0.71, 5.56, 2.12], [10.11, 4.2, 1.27], [6.44, 10.3, 11.05], [1.3, 10.1, 1.3], [10.34, 2.46, 8.43], [6.52, 5.54, 6.82], [5.64, 7.36, 4.41], [8.29, 1.18, 7.35], [4.91, 6.97, 0.53], [5.96, 9.43, 2.11], [10.15, 5.55, 6.04], [9.22, 0.46, 9.69], [0.4, 0.96, 5.96], [0.51, 8.34, 2.89], [9.27, 1.79, 1.8], [8.18, 3.77, 7.85], [4.24, 1.18, 9.03], [9.53, 6.22, 2.89], [2.25, 0.08, 10.51], [3.2, 5.02, 11.18], [3.37, 6.49, 6.91], [4.86, 9.27, 9.27], [2.39, 8.74, 4.7], [9.99, 7.66, 0.79], [2.76, 0.77, 1.79], [6.75, 1.38, 9.49], [2.73, 11.05, 6.04], [9.96, 10.33, 5.99], [2.77, 2.19, 5.75], [6.77, 9.8, 4.55], [9.67, 2.95, 5.88], [10.28, 10.62, 2.01], [1.67, 6.28, 4.34], [11.02, 1.98, 11.13], [3.89, 4.44, 5.17], [0.83, 3.9, 6.1], [7.43, 6.74, 1.32], [0.54, 10.62, 4.03], [9.53, 7.61, 7.49], [8.36, 8.56, 2.83], [2.28, 8.87, 7.3], [2.52, 7.28, 9.38], [1.84, 1.2, 8.09], [2.53, 2.66, 10.29], [6.86, 5.41, 9.31], [7.0, 8.32, 6.61], [7.37, 10.32, 8.53], [9.83, 0.81, 4.11], [5.1, 3.24, 10.43], [5.3, 0.65, 1.54], [3.88, 10.03, 0.58], [2.37, 7.51, 0.58], [5.64, 3.26, 7.95], [0.85, 6.6, 7.38], [3.92, 2.99, 1.27], [10.72, 4.11, 3.87], [4.61, 9.26, 5.96], [3.36, 5.83, 2.34], [2.17, 3.72, 3.49], [8.87, 2.89, 10.7]], "Si": [[4.11, 1.63, 2.09], [9.82, 2.76, 0.66], [9.95, 1.91, 9.88], [6.74, 4.49, 8.0], [7.88, 0.49, 8.77], [6.39, 9.42, 9.6], [2.68, 1.27, 9.45], [2.03, 5.27, 3.08], [10.73, 6.92, 6.67], [5.44, 2.26, 9.19], [2.32, 7.32, 7.83], [3.66, 3.49, 11.11], [3.03, 9.48, 6.02], [8.86, 7.32, 1.84], [3.31, 3.09, 4.54], [1.09, 7.85, 4.38], [7.31, 9.75, 3.05], [10.53, 5.01, 2.59], [2.51, 10.97, 0.7], [10.8, 11.31, 5.12], [0.3, 9.98, 2.58], [3.43, 6.33, 0.76], [6.0, 8.63, 5.4], [5.44, 10.49, 0.93], [9.33, 0.44, 2.64], [10.74, 4.12, 5.52], [9.12, 2.59, 7.32], [1.92, 1.03, 6.47]]}}, "density": {"method": "The volume that VASP's r²SCAN+rVV10 gave after the learned potential's quench.", "known_error": "It was 4% from the measured density (root mean square) in 45 oxide glasses and dense films.", "g_per_cm3": 2.28}, "thermal_conductivity": {"method": "Calculated by the harmonic theory of Allen and Feldman, in r²SCAN+rVV10 without spin, by our plane-wave PAW DFT code. That relaxed the cell's atoms again at its volume, to 0.003 eV/Å, and found its force constants by perturbation theory, at 500 eV and Γ. They were interpolated to 4×4×4 wavevectors, with the long-ranged forces of the Born charges. A mode's diffusivity sums its couplings to the others by the heat flux, and we gave that sum's delta function a Gaussian's standard deviation of 1.5 meV, which is four spacings of the lower half of the modes. The modes have Bose–Einstein statistics, and the structure is frozen at every temperature. Anharmonicity, the long free paths of sound waves, any electrons' heat and a film's interfaces are left out.", "known_error": "It usually reads low, and it failed its check on films. For about 55 bulk oxide glasses at room temperature, it gave a median 0.8 of the measured value, and 0.65 to 1.1 for eight in ten. About a quarter of those were measured as diffusivities, which we multiplied by our own heat capacities. For 19 oxide and nitride films the median was 0.8 too, but that range was 0.5 to 1.6, and it predicted the changes between one laboratory's films no better than assuming none. In–Zn and In–Ga–Zn oxides read 0.45 to 0.75, and no oxide of Hf or Zr could be checked. Other temperatures are nearly unchecked, and the cold values can be much lower still, as Si₃N₄'s was at 100 K.", "at_300_k_w_per_m_k": 0.827, "along_x_y_and_z_at_300_k_w_per_m_k": [0.811, 0.914, 0.757], "by_temperature_w_per_m_k": {"100 K": 0.412, "150 K": 0.575, "200 K": 0.687, "250 K": 0.768, "300 K": 0.827, "400 K": 0.909, "500 K": 0.959, "600 K": 0.993}}, "dielectric_response": {"method": "Perturbation theory in r²SCAN+rVV10 by our DFT code, on a shifted 2×2×2 mesh, with the ions' part from the harmonic modes at Γ. One soft mode can dominate that part in a cell.", "known_error": "These weren't themselves checked against measurements. In 356 oxide cells both constants were a median 2% above those of a method in VASP, whose static constant erred by about 25% against measured oxides. That one was 1.6 to 1.8 times too high for five of nine films with much La or Zr, and only 0.4 to 0.6 of the four highest measured constants, those of Nb₂O₅, SrTa₂O₆, LaLuO₃ and a bismuth borate.", "electronic_dielectric_constant": 2.21, "static_dielectric_constant": 4.38, "mean_born_charges_e": {"Mg": 1.97, "O": -1.6, "Si": 3.09}}, "run_times": ["r²SCAN+rVV10 relaxation, perturbation theory with a field and Allen–Feldman sums in our DFT code (100 atoms): 411 s on 16 vCPUs (AMD EPYC)."]}